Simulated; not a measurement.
{"formula": "MgZrO3", "space_group": "R-3", "property": "relaxed structure and formation energy", "method": {"name": "r²SCAN", "program": "dft", "known_error": "On oxides and halides in our tests, it missed measured formation enthalpies by 0.07 eV per atom and volumes by 1% on average. Its competing phases and elements may have used any of our builds. Put on one zero, their energies agreed within 0.13 meV per atom in nine of ten, but about one magnetic run in fifty ended in another state."}, "notes": ["A learned potential took the relaxation's first steps, and DFT finished it. No distortion of lower symmetry was looked for, except any that an order of spins or orbitals brings, so the crystal may be unstable against one.", "The hull is built from a list of measured and predicted phases of these elements, in the same method. Most of those were relaxed by a learned potential and then loosely by DFT, which in a few left the potential's cell as it was.", "In our tests the cohesive energies of 22 transition metals missed by 0.4 eV per atom on average, and a compound carries its elements' errors in proportion.", "The formation energy is relative to hcp Mg, ω-Zr (lower in r²SCAN than its usual form) and O₂ molecules.", "The gap in r²SCAN is typically 20 to 30% too narrow, by our tests."], "structure": {"cell": {"a": 5.335, "c": 14.124}, "sites": [["Mg", "6c", 0, 0, 0.1456], ["Zr", "6c", 0, 0, 0.3588], ["O", "18f", 0.0034, 0.3013, 0.251]], "relaxed_in": "r²SCAN", "before_relaxation": {"source": "a calculated one from the Alexandria database", "space_group": "R-3", "cell": {"a": 5.391, "c": 14.313}, "sites": [["Mg", "6c", 0, 0, 0.1457], ["Zr", "6c", 0, 0, 0.3589], ["O", "18f", 0.0032, 0.3013, 0.2508]]}}, "values": {"formation_energy_eV_per_atom": -3.364, "energy_above_hull_meV_per_atom": 70, "cohesive_energy_eV_per_atom": 6.55, "band_gap_eV": 5.1, "gap_is_direct": false, "least_direct_gap_eV": 5.12, "density_g_per_cm3": 4.68, "volume_Å3_per_atom": 11.61, "magnetic_order": "none", "dimensions_of_bonding": 3, "is_polar": false, "nearest_neighbours_Å": {"Zr–O": 2.03, "Mg–O": 2.09}, "neighbours": {"Mg": "6 O (3 at 2.09 and 3 at 2.18 Å) [MgO₆ octahedron, angles 79 to 103°]", "Zr": "6 O (3 at 2.03 and 3 at 2.21 Å) [ZrO₆ octahedron, angles 78 to 105°]", "O": "2 Zr at 2.03 and 2.21 Å and 2 Mg at 2.09 and 2.18 Å"}, "shortest_distances_of_other_pairs_Å": {"Mg–Zr": 3.01, "Mg–Mg": 3.14, "Zr–Zr": 3.16}, "lowest_mixture_of_other_formulas": [{"formula": "ZrO2", "space_group": "P2_1/c", "share_of_atoms": 0.6, "formation_energy_eV_per_atom": -3.742, "structure_is_from": "the Materials Project"}, {"formula": "MgO", "space_group": "Fm-3m", "share_of_atoms": 0.4, "formation_energy_eV_per_atom": -2.973, "structure_is_from": "the Materials Project"}], "energy_above_that_mixture_meV_per_atom": 70}, "notes_on_the_results": {"notes": ["Through its 6 O, Mg shares a face with 1 Zr, edges with 3 Mg, and corners with 9 Zr. Through its 6 O, Zr shares a face with 1 Mg, edges with 3 Zr, and corners with 9 Mg.", "Another structure of this formula, one from Alexandria in space group R3c, lies 23 meV per atom below the crystal. That structure has a formation energy of −3.387 eV per atom and 11.5 Å³ per atom, and is listed with 10 atoms in its primitive cell. On its own mesh of k-points, that structure's gap is 5.3 eV in r²SCAN.", "The relaxed crystal is itself among the listed phases, one built by analogy with a form of MgTiO₃.", "No moments survive from a start with parallel spins.", "The band gap is indirect, from a point near k = (0.34, −0.22, 0.77) to a point near k = (0.24, 0.33, 0.52). The least direct gap lies at a point near k = (0.33, 0.27, 0.48). Here k is in the reciprocal axes of the conventional cell."]}, "run_times": {"relaxation_and_ground_state": ["The learned potential PET-MAD, first guess at the structure, which DFT may not use (10 atoms): 16 s on 4 vCPUs (AMD EPYC).", "r²SCAN single point, 2 runs (10 atoms): 8 s (98 k-points, spin-polarised) and 10 s (7×7×7 k-mesh) on 4 vCPUs (AMD EPYC).", "r²SCAN relaxation (10 atoms, 98 k-points, 6 steps): 8 s on 4 vCPUs (AMD EPYC).", "r²SCAN single point with band energies, 3 runs (10 atoms, 98 k-points): from 8 s (bands at 60 k-points) to 10 s (bands at 92 k-points) on 4 vCPUs (AMD EPYC), summing to 27 s.", "Together these used 4.6 vCPU-minutes."]}}